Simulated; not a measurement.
{"formula": "TiGeVO6", "space_group": "P4_2nm", "property": "altermagnetism and spin splitting", "method": {"name": "r²SCAN+U (U = 1.4 eV on Ti and 1 eV on V)", "program": "dft", "known_error": "Its classing of a given order agreed with a second analysis for all 137 antiferromagnets in our tests, and r²SCAN overstated the largest splitting by 40% in the one metal that we set against photoemission (Yang et al., arXiv:2405.12575)."}, "notes": ["These values belong to the calculated collinear order, which may well not be the real one, and another order would have others.", "A mean splitting is over a k-mesh with points where symmetry allows no splitting, which in our tests made it typically 5% too low, and can hide most of a small one.", "The remaining notes are on the crystal's structure and ground state.", "r²SCAN+U can choose the wrong magnetic order, or give one to a crystal that really has none.", "A U can give moments to a compound with one d electron that really has none, as it does the metal SrVO₃, and VO₂, whose ions really pair."], "values": {"is_altermagnet": true, "largest_spin_moment_within_a_sphere_μB": 0.81, "wave_type": "d", "mean_splitting_in_the_top_1_eV_of_filled_states_eV": 0.011, "mean_splitting_in_the_bottom_1_eV_of_empty_states_eV": 0.045, "largest_splitting_in_those_filled_states_eV": 0.069, "is_clearly_below_other_sorts_of_order": false, "best_other_order_less_best_altermagnet_meV_per_magnetic_atom": null}, "structure": {"cell": {"a": 4.486, "c": 8.824}, "sites": [["Ti", "2a", 0, 0, 0], ["Ge", "2a", 0, 0, 0.3387], ["V", "2a", 0, 0, 0.6708], ["O", "4c", 0.1911, 0.1911, 0.5029], ["O", "4c", 0.1986, 0.1986, 0.1783], ["O", "4c", 0.2018, 0.2018, 0.8404]], "relaxed_in": "r²SCAN+U (U = 1.4 eV on Ti and 1 eV on V)", "starting_structure": "a calculated one from the Alexandria database"}, "ground_state": {"method": "r²SCAN+U", "program": "dft", "energy_above_hull_meV_per_atom": 15, "magnetic_order": "antiferromagnetic"}, "notes_on_the_results": {"notes": ["In the calculated order, spins are parallel out to 4.49 Å, and opposed in all of the V–V pairs at 5.43 Å and in none at 6.34 Å. The real crystal's pattern can be another.", "It is an altermagnet, of d-wave type. No translation or inversion takes one spin's atoms to the other's, but a fourfold screw rotation does. So the two spins' bands are split, with a sign that changes across two surfaces through Γ. Of the orders that were searched, the best that isn't an altermagnet came out no higher than it. That compares the best order of each sort on the structure and k-points of the search's rougher runs, and so leaves out what each gains by relaxing. An order that alternates from cell to cell is no altermagnet. For each of the 5 distinct ways to double the cell, the one that is most like this order was also run, with no atom moved from this order's own relaxed structure. The lowest of those, which alternates across the (101) planes, lies 2.3 meV per V higher.", "The splittings leave out spin–orbit coupling, and are between each band and the same band of the other spin at its k-point. The largest splitting found in the top 1 eV of the filled states is 0.069 eV, between −0.10 and −0.04 eV from the valence top, at a point near k = (0.21, 0.21, 0.5). Bands are paired in order of energy, which understates a splitting where they cross. Here k is in the reciprocal axes of the conventional cell."]}, "run_times": {"this_property": ["r²SCAN+U single point (18 atoms, 128 k-points, spin-polarised): 50 s on 4 vCPUs (AMD EPYC).", "r²SCAN+U single point, 5 runs (36 atoms, 64 k-points, spin-polarised): 20 to 61 s each on 16 vCPUs (AMD EPYC), summing to 3.1 min.", "Together these used 53 vCPU-minutes."]}}